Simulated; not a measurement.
{"formula": "LaCuOTe", "space_group": "P4/nmm", "property": "an insulator's quasiparticle gap, with spin–orbit coupling", "method": {"name": "G₀W₀ with spin–orbit coupling, starting from the crystal as relaxed in r²SCAN", "program": "dft", "run_in": "G₀W₀ with spin–orbit coupling", "as_run": ["G₀W₀ from r²SCAN, by the DFT code, on the structure that r²SCAN relaxed in the DFT code, with the screening's full dependence on frequency and without phonons. Each band edge is then moved as spin–orbit coupling moves it in r²SCAN. G₀W₀'s gap includes the effect of the self-energy's off-diagonal terms."], "by_quantity": ["band gap, least direct gap: G₀W₀ from r²SCAN, plus r²SCAN's shift by spin–orbit coupling"], "in_general": "One step of many-body perturbation theory corrects the band edges, usually r²SCAN's. With elements beyond Ni, each then moves as spin–orbit coupling moves it in r²SCAN. Excitons and phonons are left out. On 23 heavy-atom crystals it missed measured gaps by 0.2 eV on average and 0.9 at worst, mostly too wide. Beyond those, CsF's was 0.8 too narrow. Those tests extrapolated the basis, where this calculation takes the DFT code's correction for it, and their errors needn't hold where compact d or f levels form a band edge. None of these tests had the self-energy's off-diagonal terms. The DFT code calculates the quasiparticle levels, and r²SCAN's with and without the coupling. Our own scripts extrapolate the first in k-points, apply the DFT code's correction for the incomplete basis and the effect of its off-diagonal terms, interpolate them onto the crystal's denser bands, and add the coupling's effect.", "caveats": ["No parameter was fitted to measurement, but r²SCAN is G₀W₀'s usual start here because it came nearest to measured gaps in tests, which may have included this crystal."]}, "caution": "Some of these results are doubtful; see the notes after them.", "structure": {"origin_choice": 2, "cell": {"a": 4.178, "c": 9.376}, "sites": [["La", "2c", 0.25, 0.25, 0.3737], ["Cu", "2a", 0.75, 0.25, 0], ["O", "2b", 0.75, 0.25, 0.5], ["Te", "2c", 0.25, 0.25, 0.8266]], "relaxed_in": "r²SCAN", "starting_structure": "a calculated one from the Materials Project"}, "values": {"band_gap_by_G₀W₀_plus_r²SCAN's_shift_by_spin–orbit_coupling_in_eV": 2.25, "least_direct_gap_by_G₀W₀_plus_r²SCAN's_shift_by_spin–orbit_coupling_in_eV": 2.25, "excess_of_the_least_direct_gap_over_the_band_gap_by_G₀W₀_plus_r²SCAN's_shift_by_spin–orbit_coupling_in_eV": 0}, "notes_on_the_results": {"notes": ["G₀W₀ from r²SCAN, by the DFT code, on the structure that r²SCAN relaxed in the DFT code, with the screening's full dependence on frequency and without phonons. Each band edge is then moved as spin–orbit coupling moves it in r²SCAN. G₀W₀'s gap includes the effect of the self-energy's off-diagonal terms.", "Band gap in G₀W₀, with spin–orbit coupling: 2.25 eV, direct, at Γ. Without the coupling the band gap is 2.42 eV. The steps and the error that follow are of that gap.", "In r²SCAN, G₀W₀'s two edge states lie 1.49 eV apart. With bare exact exchange in place of r²SCAN's exchange and correlation they would lie 10.1 eV apart, so screening and the bands' mixing together take back 7.7 eV. The quasiparticles' weights Z are 0.75 at the top and 0.78 at the bottom.", "Convergence: 432 k-points, with the screening and the empty bands cut off at 100 eV, give an unconverged 2.57 eV between the two states that form the edges once the basis is corrected, but before the bands mix. Extrapolating the mesh, from 196 and 432 points, changes that by 0.00 eV. The DFT code's own correction for the incomplete basis, taken from two further runs on that finer mesh, one without it and one with it and with the program's own choice of bands and screening cutoff, changes it by +0.12 eV. The self-energy's off-diagonal terms, which let the bands mix, are from one more run on that mesh, with more bands, and change the gap by −0.26 eV. The numerical error is about ±0.25 eV, mostly from the basis. That error's share from the basis isn't measured for this crystal, but is taken as 40% of the correction, and at least 0.25 eV. That of the mixing is taken as 1% of the gap.", "r²SCAN can mix the empty f levels of La with the d levels, which the off-diagonal terms can undo. The weights Z, the gaps between the same states and any remark on the bands' order are for the states before they mix. The compact d and f levels of Cu and La converge very slowly with the basis in GW, so where they form a band edge, the gap rests on the DFT code's correction for that basis, and may be off by a few tenths of an eV.", "The self-energy's off-diagonal terms, which G₀W₀ usually leaves out, are included here. They change its band gap by −0.26 eV, and that figure may be off by an amount that isn't measured for this crystal."], "on_the_method": {"caveats": ["r²SCAN can mix the empty f levels of La with the d levels, which the off-diagonal terms can undo. The weights Z, the gaps between the same states and any remark on the bands' order are for the states before they mix. The compact d and f levels of Cu and La converge very slowly with the basis in GW, so where they form a band edge, the gap rests on the DFT code's correction for that basis, and may be off by a few tenths of an eV.", "The self-energy's off-diagonal terms, which G₀W₀ usually leaves out, are included here. They change its band gap by −0.26 eV, and that figure may be off by an amount that isn't measured for this crystal.", "The numerical error is about ±0.25 eV, mostly from the basis. That error's share from the basis isn't measured for this crystal, but is taken as 40% of the correction, and at least 0.25 eV. That of the mixing is taken as 1% of the gap."], "uncertainty_of_the_calculation": {"band gap": "0.25 eV"}}}, "run_times": {"this_calculation": ["G₀W₀@r²SCAN quasiparticle energies with their ground state (8 atoms, 50 k-points, 424 bands, 100 eV screening cutoff): 42 s on 4 vCPUs (AMD EPYC).", "G₀W₀@r²SCAN quasiparticle energies with their ground state (8 atoms, 75 k-points, 424 bands, 100 eV screening cutoff): 28 s on 16 vCPUs (AMD EPYC).", "G₀W₀@r²SCAN quasiparticle energies with their ground state, 2 runs (8 atoms, 424 bands, 100 eV screening cutoff): 84 s (196 k-points) and 4.2 min (432 k-points) on 60 vCPUs (AMD EPYC).", "r²SCAN single point with band energies, 3 runs (8 atoms, 64 k-points): from 5 s (bands at 16 k-points) to 6 s (bands at 52 k-points) on 4 vCPUs (AMD EPYC), summing to 16 s.", "G₀W₀@r²SCAN quasiparticle energies without the basis correction, with their ground state (8 atoms, 432 k-points, 424 bands, 100 eV screening cutoff): 10 min on 60 vCPUs (Intel Xeon).", "G₀W₀@r²SCAN quasiparticle energies with the basis correction, with their ground state (8 atoms, 432 k-points, 304 bands, 100 eV screening cutoff): 6.3 min on 60 vCPUs (Intel Xeon).", "G₀W₀@r²SCAN quasiparticle energies with the basis correction and off-diagonal terms, with their ground state (8 atoms, 432 k-points, 363 bands, 100 eV screening cutoff): 8.1 min on 60 vCPUs (Intel Xeon).", "r²SCAN+SOC single point with band energies (8 atoms, 64 k-points, with a search for the band edges over many further k-points): 13 s on 16 vCPUs (Intel Xeon).", "Together these used 30 vCPU-hours."]}}